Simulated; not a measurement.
{"material": "La₀.₅Y₀.₅ScO₃/BaSn₀.₂₅Ti₀.₇₅O₃ on BaSn₀.₂₅Ti₀.₇₅O₃(001)", "family": "junctions of perovskite oxides", "design": {"substrate": "BaSn0.25Ti0.75O3", "face": "001", "first": "La0.5Y0.5ScO3", "second": "BaSn0.25Ti0.75O3"}, "junction": "La₀.₅Y₀.₅ScO₃/BaSn₀.₂₅Ti₀.₇₅O₃ on BaSn₀.₂₅Ti₀.₇₅O₃(001)", "structure": "perovskite", "substrate": "BaSn₀.₂₅Ti₀.₇₅O₃", "face": "(001)", "method": {"program": "dft", "version": "0.2.0 for most permittivities and relaxations of superlattices", "settings": "PAW at 520 eV. Each layer is relaxed in r²SCAN as a strained bulk crystal. Its band edges are those of a dielectric-dependent hybrid, which is PBE0 with its share of exact exchange set once to the inverse of the layer's electronic permittivity in r²SCAN. r²SCAN adds the shifts from a finer k-mesh and from spin–orbit coupling. The potentials at the atoms of an r²SCAN superlattice line up the two layers, whose middles are held while the interfaces relax, and the barriers are the mean of its two interfaces'."}, "check_against_measurements": {"summary": "The barrier for holes was compared with five measured junctions (Schafranek et al., 2011; Treske et al., 2015; Baniecki et al., 2017; Kim et al., 2019; Hoffmann et al., 2026), which are too few for a verdict. Two of the five are photoemission values that their authors think 0.3 and 0.4 eV too small, and two more junctions were left out since laboratories disagree. Its mean error was 0.58 eV in a value, more than the measured values' mean size of 0.34 eV, and 0.43 eV in a change between two junctions, which beats predicting no change (0.73 eV) only through one of the five. Two barriers calculated as 1.1 eV were measured as 0.16 and 0.30 eV, and one calculated as −0.54 eV as 0.15 eV. HSE06, which hadn't been chosen beforehand, did better on the same five, with 0.37 eV in a value and 0.16 eV in a change. The barrier for electrons did worse than predicting no change, with a mean error of 1.2 eV on six junctions, whose values were derived from valence offsets and gaps, or from tunnelling fits that their authors call underestimates (Kim et al., 2017 and 2019; Cho et al., 2021). Alloys and the gaps are unchecked.", "properties": {"barrier for holes": {"bar": "missed, with too few cases, an error in a change of 0.43 eV, against a bar of 0.35 and 0.73 for predicting no change, and an error in a value of 0.58 eV, against a bar of 0.17", "least_change_taken_as_resolved": "0.75 eV"}}, "failed": {"barrier for electrons": "an error in a change of 0.83 eV, against a bar of 0.13 and 0.27 for predicting no change"}}, "warnings": "An alloy is one small ordered cell, the interfaces are undoped, and the atoms don't vibrate. Whether a layer could be grown, or would relax its strain, separate or take another structure, is untested. Each bulk layer keeps a centre of inversion, so a ferroelectric is calculated unpolarised. The superlattice's free planes can polarise. In five junctions with a titanate, barring their moves in the plane changed the r²SCAN line-up by up to 0.05 eV. Relaxed in the DFT code's r²SCAN, eleven alloys' lattice constants lay from 0.1% below to 0.8% above the interpolated ones, so an alloy's strains can be out by that much. Two B cations in equal amounts are in rock-salt order, whose gap may be far from a random alloy's. The layers share an AO plane at one interface and a BO₂ plane at the other, and the barriers are the mean of the two. Those planes leave no charge even where the cations' valences differ, so any electron gas is left out.", "definitions": "The barrier for electrons is the second layer's conduction edge less the first's, and that for holes is the first's valence edge less the second's. Of the four methods, the last is the result, and the only one that the check against measurements speaks of. The substrate only sets the lattice in the plane. Strain is positive under tension, against a lattice that in an alloy is interpolated linearly between calculated ones.", "barriers_from_the_first_layer_into_the_second_eV": {"r²SCAN": {"electrons": -2.294, "holes": 0.042}, "HSE06": {"electrons": -2.544, "holes": 0.077}, "dielectric-dependent hybrid": {"electrons": -2.639, "holes": -0.138}, "that hybrid with spin–orbit coupling": {"electrons": -2.644, "holes": -0.13}}, "calculated_alignment": "straddling (type I)", "layers": [{"material": "La₀.₅Y₀.₅ScO₃", "is_an_ordered_model_of_an_alloy": true, "strains_along_the_cell_vectors_in_the_plane_percent": [0.78, 0.78], "principal_strains_in_the_plane_percent": [0.78, 0.78], "strain_along_the_growth_percent": -0.39, "mean_bonds_A": {"Sc–O": 2.111}, "mean_B_O_B_angles_degrees": {"in the plane": 145.2, "across the plane": 141.4}, "electronic_permittivity_r2scan": 4.5, "share_of_exact_exchange": 0.222, "orbitals_of_the_edges_r2scan": {"valence": {"O 2p": 0.982, "La 5d": 0.007}, "conduction": {"O 2p": 0.037, "Sc 3d": 0.689, "La 5d": 0.095, "La 4f": 0.154, "Y 4d": 0.025}}, "gap_eV": {"r²SCAN": 4.503, "HSE06": 5.786, "dielectric-dependent hybrid": 6.252, "that hybrid with spin–orbit coupling": 6.244}, "structure_before_relaxing_A": {"symbols": ["O", "O", "O", "O", "O", "O", "O", "O", "O", "O", "O", "O", "Sc", "Sc", "Sc", "Sc", "La", "Y", "La", "Y"], "cell": [[5.697, 0.0, 0.0], [0.0, 5.697, 0.0], [0.0, 0.0, 7.957894]], "positions": [[1.281825, 1.566675, -0.198936], [4.130325, 1.281825, 0.198936], [1.566675, 4.415175, -0.198936], [4.415175, 4.130325, 0.198936], [0.284866, 0.0, 1.989473], [2.563634, 2.8485, 1.989473], [1.281825, 1.566675, 4.177883], [4.130325, 1.281825, 3.780011], [1.566675, 4.415175, 4.177883], [4.415175, 4.130325, 3.780011], [-0.284866, 0.0, 5.96842], [3.133366, 2.8485, 5.96842], [0.0, 0.0, 0.0], [2.8485, 2.8485, 0.0], [0.0, 0.0, 3.978947], [2.8485, 2.8485, 3.978947], [2.8485, 0.0, 1.989473], [0.0, 2.8485, 1.989473], [2.8485, 0.0, 5.96842], [0.0, 2.8485, 5.96842]]}, "structure_after_relaxing_A": {"symbols": ["O", "O", "O", "O", "O", "O", "O", "O", "O", "O", "O", "O", "Sc", "Sc", "Sc", "Sc", "La", "Y", "La", "Y"], "cell": [[5.697, 0.0, 0.0], [0.0, 5.697, 0.0], [0.0, 0.0, 7.964157]], "positions": [[1.111554, 1.747384, 7.453282], [3.995615, 1.144345, 0.426998], [1.701385, 4.552655, 7.537159], [4.585446, 3.949616, 0.510875], [0.568406, 0.331472, 1.991039], [2.130199, 3.018965, 1.991039], [1.111554, 1.747384, 4.492953], [3.995615, 1.144345, 3.555081], [1.701385, 4.552655, 4.409076], [4.585446, 3.949616, 3.471203], [5.128594, -0.331472, 5.973118], [3.566801, 2.678035, 5.973118], [0.0, -0.0, 0.0], [2.8485, 2.8485, 0.0], [0.0, -0.0, 3.982078], [2.8485, 2.8485, 3.982078], [2.894364, -0.266086, 1.991039], [-0.080462, 2.558947, 1.991039], [2.802636, 0.266086, 5.973118], [0.080462, 3.138053, 5.973118]]}}, {"material": "BaSn₀.₂₅Ti₀.₇₅O₃", "is_an_ordered_model_of_an_alloy": true, "strains_along_the_cell_vectors_in_the_plane_percent": [0.0, 0.0], "principal_strains_in_the_plane_percent": [0.0, 0.0], "strain_along_the_growth_percent": 0.01, "mean_bonds_A": {"Sn–O": 2.068, "Ti–O": 1.996}, "mean_B_O_B_angles_degrees": {"in the plane": 180.0, "across the plane": 180.0}, "electronic_permittivity_r2scan": 5.39, "share_of_exact_exchange": 0.185, "orbitals_of_the_edges_r2scan": {"valence": {"O 2p": 1.0}, "conduction": {"Ti 3d": 1.0}}, "gap_eV": {"r²SCAN": 2.251, "HSE06": 3.319, "dielectric-dependent hybrid": 3.474, "that hybrid with spin–orbit coupling": 3.471}, "structure_before_relaxing_A": {"symbols": ["O", "O", "O", "O", "O", "O", "O", "O", "O", "O", "O", "O", "Sn", "Ti", "Ti", "Ti", "Ba", "Ba", "Ba", "Ba"], "cell": [[5.697, 0.0, 0.0], [0.0, 5.697, 0.0], [0.0, 0.0, 8.057]], "positions": [[1.281825, 1.566675, -0.201419], [4.130325, 1.281825, 0.201419], [1.566675, 4.415175, -0.201419], [4.415175, 4.130325, 0.201419], [0.284858, 0.0, 2.01425], [2.563642, 2.8485, 2.01425], [1.281825, 1.566675, 4.229919], [4.130325, 1.281825, 3.827081], [1.566675, 4.415175, 4.229919], [4.415175, 4.130325, 3.827081], [-0.284858, 0.0, 6.04275], [3.133358, 2.8485, 6.04275], [0.0, 0.0, 0.0], [2.8485, 2.8485, 0.0], [0.0, 0.0, 4.0285], [2.8485, 2.8485, 4.0285], [2.8485, 0.0, 2.01425], [0.0, 2.8485, 2.01425], [2.8485, 0.0, 6.04275], [0.0, 2.8485, 6.04275]]}, "structure_after_relaxing_A": {"symbols": ["O", "O", "O", "O", "O", "O", "O", "O", "O", "O", "O", "O", "Sn", "Ti", "Ti", "Ti", "Ba", "Ba", "Ba", "Ba"], "cell": [[5.697, 0.0, 0.0], [0.0, 5.697, 0.0], [0.00012, -0.000166, 8.058076]], "positions": [[1.460532, 1.46028, 8.058057], [4.23655, 1.460408, 6e-05], [1.46057, 4.236426, 8.058016], [4.236587, 4.236555, 1.9e-05], [4.5e-05, 2e-06, 2.074586], [2.84851, 2.848425, 2.035144], [1.425097, 1.424983, 4.029055], [4.272008, 1.424964, 4.028974], [1.425112, 4.27187, 4.029102], [4.272023, 4.271852, 4.02902], [5.697075, -0.000168, 5.98349], [2.848609, 2.848409, 6.022931], [-0.0, -0.0, 0.0], [2.8485, 2.8485, 0.0], [6e-05, -8.3e-05, 4.029038], [2.84856, 2.848417, 4.029038], [2.848495, -0.000119, 2.04641], [4.1e-05, 2.848496, 2.046396], [2.848625, -4.6e-05, 6.011665], [7.8e-05, 2.848338, 6.01168]]}}], "superlattice": {"thicknesses_A": {"BaSn₀.₂₅Ti₀.₇₅O₃": 22.2, "La₀.₅Y₀.₅ScO₃": 25.9}, "atoms_held": [1, 3, 6, 8, 11, 14, 17, 20, 23, 26, 29, 31, 34, 36, 39, 42, 45, 48, 51, 53, 56, 59, 63, 66, 70, 73, 76, 79, 82, 85, 89, 92, 95, 98, 102, 105, 108, 111, 115, 118], "structure_before_relaxing_A": {"symbols": ["O", "O", "O", "O", "O", "O", "O", "O", "O", "O", "O", "O", "O", "O", "O", "O", "O", "O", "O", "O", "O", "O", "O", "O", "O", "O", "O", "O", "O", "O", "O", "O", "O", "Sn", "Sn", "Sn", "Ti", "Ti", "Ti", "Ti", "Ti", "Ti", "Ti", "Ti", "Ba", "Ba", "Ba", "Ba", "Ba", "Ba", "Ba", "Ba", "Ba", "Ba", "Ba", "O", "O", "O", "O", "O", "O", "O", "O", "O", "O", "O", "O", "O", "O", "O", "O", "O", "O", "O", "O", "O", "O", "O", "O", "O", "O", "O", "O", "O", "O", "O", "O", "O", "O", "O", "O", "O", "O", "O", "Sc", "Sc", "Sc", "Sc", "Sc", "Sc", "Sc", "Sc", "Sc", "Sc", "Sc", "Sc", "Sc", "La", "La", "La", "Y", "Y", "Y", "La", "La", "La", "La", "Y", "Y", "Y"], "cell": [[5.697, 0.0, 0.0], [0.0, 5.697, 0.0], [0.00033, -0.000456, 48.043219]], "positions": [[1.460742, 1.459989, 48.0432], [1.460532, 1.46028, 8.058057], [1.460652, 1.460114, 16.116133], [4.23667, 1.460242, 8.058136], [4.23679, 1.460076, 16.116212], [1.46078, 4.236135, 48.043159], [1.46057, 4.236426, 8.058016], [1.46069, 4.23626, 16.116092], [4.236707, 4.236389, 8.058095], [4.236827, 4.236223, 16.116171], [4.5e-05, 2e-06, 2.074586], [0.000165, 5.696836, 10.132662], [0.000285, 5.69667, 18.190738], [2.84851, 2.848425, 2.035144], [2.84863, 2.848259, 10.09322], [2.84875, 2.848093, 18.151296], [1.425097, 1.424983, 4.029055], [1.425217, 1.424817, 12.087131], [1.425337, 1.424651, 20.145207], [4.272008, 1.424964, 4.028974], [4.272128, 1.424798, 12.08705], [4.272248, 1.424632, 20.145126], [1.425112, 4.27187, 4.029102], [1.425232, 4.271704, 12.087178], [1.425352, 4.271538, 20.145254], [4.272023, 4.271852, 4.02902], [4.272143, 4.271686, 12.087096], [4.272263, 4.27152, 20.145172], [7.5e-05, 5.696832, 5.98349], [0.000195, 5.696666, 14.041566], [2.848609, 2.848409, 6.022931], [2.848729, 2.848243, 14.081007], [2.848849, 2.848077, 22.139083], [0.0, -0.0, 0.0], [0.00012, 5.696834, 8.058076], [0.00024, 5.696668, 16.116152], [2.84862, 2.848334, 8.058076], [2.84874, 2.848168, 16.116152], [6e-05, 5.696917, 4.029038], [0.00018, 5.696751, 12.087114], [0.0003, 5.696585, 20.14519], [2.84856, 2.848417, 4.029038], [2.84868, 2.848251, 12.087114], [2.8488, 2.848085, 20.14519], [2.848495, 5.696881, 2.04641], [2.848615, 5.696715, 10.104486], [2.848735, 5.696549, 18.162562], [4.1e-05, 2.848496, 2.046396], [0.000161, 2.84833, 10.104472], [0.000281, 2.848164, 18.162548], [2.848625, -4.6e-05, 6.011665], [2.848745, 5.696788, 14.069741], [7.8e-05, 2.848338, 6.01168], [0.000198, 2.848172, 14.069756], [0.000318, 2.848006, 22.127832], [1.111884, 1.746927, 23.639873], [1.111884, 1.746928, 31.60403], [1.111884, 1.746927, 39.568187], [3.995945, 1.143888, 24.577746], [3.995945, 1.143888, 32.541903], [3.995945, 1.143888, 40.50606], [3.995615, 1.144345, 0.426998], [1.701715, 4.552198, 23.72375], [1.701715, 4.552198, 31.687907], [1.701715, 4.552198, 39.652064], [4.585776, 3.94916, 24.661623], [4.585776, 3.94916, 32.62578], [4.585776, 3.949159, 40.589937], [4.585446, 3.949616, 0.510875], [0.568736, 0.331016, 26.141787], [0.568736, 0.331016, 34.105944], [0.568736, 0.331016, 42.070101], [2.130529, 3.018508, 26.141787], [2.130529, 3.018508, 34.105944], [2.130529, 3.018508, 42.070101], [1.111884, 1.746928, 28.643701], [1.111884, 1.746928, 36.607858], [1.111884, 1.746927, 44.572015], [3.995945, 1.143888, 27.705829], [3.995945, 1.143888, 35.669986], [3.995945, 1.143888, 43.634143], [1.701715, 4.552198, 28.559824], [1.701715, 4.552198, 36.523981], [1.701715, 4.552198, 44.488138], [4.585776, 3.949159, 27.621951], [4.585776, 3.949159, 35.586108], [4.585776, 3.94916, 43.550265], [5.128924, 5.365072, 22.159709], [5.128924, 5.365072, 30.123866], [5.128924, 5.365072, 38.088023], [5.128924, 5.365072, 46.05218], [3.567131, 2.677579, 30.123866], [3.567131, 2.677579, 38.088023], [3.567131, 2.677579, 46.05218], [0.00033, 5.696544, 24.150748], [0.00033, 5.696544, 32.114905], [0.00033, 5.696544, 40.079062], [2.84883, 2.848044, 24.150748], [2.84883, 2.848044, 32.114905], [2.84883, 2.848044, 40.079062], [2.8485, 2.8485, 0.0], [0.00033, 5.696544, 28.132826], [0.00033, 5.696544, 36.096983], [0.00033, 5.696544, 44.06114], [2.84883, 2.848044, 28.132826], [2.84883, 2.848044, 36.096983], [2.84883, 2.848044, 44.06114], [2.894694, 5.430458, 26.141787], [2.894694, 5.430458, 34.105944], [2.894694, 5.430458, 42.070101], [5.616868, 2.55849, 26.141787], [5.616868, 2.55849, 34.105944], [5.616868, 2.55849, 42.070101], [2.802966, 0.26563, 22.159709], [2.802966, 0.26563, 30.123866], [2.802966, 0.26563, 38.088023], [2.802966, 0.26563, 46.05218], [0.080792, 3.137596, 30.123866], [0.080792, 3.137596, 38.088023], [0.080792, 3.137597, 46.05218]]}, "structure_after_relaxing_A": {"symbols": ["O", "O", "O", "O", "O", "O", "O", "O", "O", "O", "O", "O", "O", "O", "O", "O", "O", "O", "O", "O", "O", "O", "O", "O", "O", "O", "O", "O", "O", "O", "O", "O", "O", "Sn", "Sn", "Sn", "Ti", "Ti", "Ti", "Ti", "Ti", "Ti", "Ti", "Ti", "Ba", "Ba", "Ba", "Ba", "Ba", "Ba", "Ba", "Ba", "Ba", "Ba", "Ba", "O", "O", "O", "O", "O", "O", "O", "O", "O", "O", "O", "O", "O", "O", "O", "O", "O", "O", "O", "O", "O", "O", "O", "O", "O", "O", "O", "O", "O", "O", "O", "O", "O", "O", "O", "O", "O", "O", "O", "Sc", "Sc", "Sc", "Sc", "Sc", "Sc", "Sc", "Sc", "Sc", "Sc", "Sc", "Sc", "Sc", "La", "La", "La", "Y", "Y", "Y", "La", "La", "La", "La", "Y", "Y", "Y"], "cell": [[5.697, 0.0, 0.0], [0.0, 5.697, 0.0], [0.00033, -0.000456, 48.043219]], "positions": [[1.127645, 1.67175, 47.584488], [1.460532, 1.46028, 8.058057], [1.454743, 1.463892, 16.10038], [4.23667, 1.460242, 8.058136], [4.236387, 1.464787, 16.134569], [1.577479, 4.486586, 47.635488], [1.46057, 4.236426, 8.058016], [1.457885, 4.237098, 16.093539], [4.236707, 4.236389, 8.058095], [4.232564, 4.237053, 16.129011], [0.14986, 0.015274, 2.050285], [0.000165, 5.696836, 10.132662], [0.04999, 5.667755, 18.186079], [2.769079, 2.847089, 2.109341], [2.84863, 2.848259, 10.09322], [2.78686, 2.843778, 18.141869], [1.490325, 1.419618, 4.089781], [1.425217, 1.424817, 12.087131], [1.402267, 1.334255, 20.278415], [4.34312, 1.379056, 4.013786], [4.272128, 1.424798, 12.08705], [4.275332, 1.373668, 20.049752], [1.463251, 4.221707, 4.089166], [1.425232, 4.271704, 12.087178], [1.496555, 4.273569, 20.290147], [4.338442, 4.297703, 4.008236], [4.272143, 4.271686, 12.087096], [4.240337, 4.252159, 20.074787], [0.008172, 5.689641, 5.990764], [0.000195, 5.696666, 14.041566], [2.883903, 2.842886, 6.060626], [2.848729, 2.848243, 14.081007], [3.057395, 2.700105, 22.027441], [-0.047049, 0.025915, -0.038242], [0.00012, 5.696834, 8.058076], [-0.003784, 5.700011, 16.117826], [2.84862, 2.848334, 8.058076], [2.836089, 2.856996, 16.111963], [-0.097607, 5.683895, 4.044655], [0.00018, 5.696751, 12.087114], [-0.054391, 5.819358, 20.174937], [2.71223, 2.828794, 4.038753], [2.84868, 2.848251, 12.087114], [2.880983, 3.001621, 20.14843], [2.840031, 5.653837, 2.112366], [2.848615, 5.696715, 10.104486], [2.830571, 5.733743, 18.132193], [-0.028081, 2.813619, 2.083987], [0.000161, 2.84833, 10.104472], [0.002119, 2.87195, 18.142635], [2.834727, -0.009145, 6.045049], [2.848745, 5.696788, 14.069741], [-0.028264, 2.842083, 6.039712], [0.000198, 2.848172, 14.069756], [0.029267, 2.916112, 22.153293], [1.340401, 1.541334, 23.857266], [1.111884, 1.746928, 31.60403], [1.114174, 1.74817, 39.552275], [4.139734, 1.184598, 24.49106], [3.995945, 1.143888, 32.541903], [4.001248, 1.162495, 40.499872], [3.980384, 1.138416, 0.105419], [1.854002, 4.587413, 23.7852], [1.701715, 4.552198, 31.687907], [1.693398, 4.55466, 39.642364], [4.625088, 3.945672, 24.653894], [4.585776, 3.94916, 32.62578], [4.572257, 3.967699, 40.589048], [4.547979, 4.014608, 0.081649], [0.58148, 0.277573, 26.180358], [0.568736, 0.331016, 34.105944], [0.572574, 0.355507, 42.040777], [2.148616, 3.033873, 26.156848], [2.130529, 3.018508, 34.105944], [2.110771, 3.023773, 42.040849], [1.119842, 1.742638, 28.635205], [1.111884, 1.746928, 36.607858], [1.076881, 1.781334, 44.562722], [4.020607, 1.160957, 27.66685], [3.995945, 1.143888, 35.669986], [3.981843, 1.153074, 43.612488], [1.695121, 4.533663, 28.597123], [1.701715, 4.552198, 36.523981], [1.733616, 4.607166, 44.403244], [4.591032, 3.949388, 27.622323], [4.585776, 3.949159, 35.586108], [4.593425, 3.953162, 43.562731], [5.358395, 5.660307, 22.068287], [5.121076, 5.364145, 30.130948], [5.128924, 5.365072, 38.088023], [5.199506, 5.433062, 45.981387], [3.576877, 2.669496, 30.124763], [3.567131, 2.677579, 38.088023], [3.468981, 2.706919, 45.981182], [0.098778, 5.639964, 24.193], [0.00033, 5.696544, 32.114905], [-0.00217, 5.708257, 40.062958], [2.845784, 2.819044, 24.197928], [2.84883, 2.848044, 32.114905], [2.841394, 2.853314, 40.065088], [2.897091, 2.880788, -0.031373], [0.009314, 5.681151, 28.142898], [0.00033, 5.696544, 36.096983], [0.013205, 5.716902, 44.002646], [2.863858, 2.860835, 28.135905], [2.84883, 2.848044, 36.096983], [2.804504, 2.855481, 44.021303], [2.932862, 5.461792, 26.079375], [2.894694, 5.430458, 34.105944], [2.891904, 5.435019, 42.051863], [5.636213, 2.525977, 26.168695], [5.616868, 2.55849, 34.105944], [5.596044, 2.572805, 42.055437], [2.830061, 0.200824, 22.107879], [2.802945, 0.267146, 30.123953], [2.802966, 0.26563, 38.088023], [2.801125, 0.261062, 46.01944], [0.093157, 3.137799, 30.119334], [0.080792, 3.137596, 38.088023], [-0.021588, 3.145277, 46.042343]]}}, "run_times": ["r²SCAN relaxation of a strained layer in the DFT code, 4 runs (20 atoms): 27 to 156 s each on 16 vCPUs (AMD EPYC, Intel Xeon).", "r²SCAN bands and permittivity of a strained layer in the DFT code (20 atoms): 84 s on 16 vCPUs (AMD EPYC).", "r²SCAN, HSE06, dielectric-dependent hybrid and spin–orbit levels of a strained layer in the DFT code, 2 runs (20 atoms): 115 to 136 s each on 16 vCPUs (AMD EPYC).", "r²SCAN bands and permittivity of a strained layer in the DFT code (20 atoms): 379 s on 16 vCPUs (AMD EPYC).", "r²SCAN relaxation of the superlattice (120 atoms): 513 s on 16 vCPUs (Intel Xeon)."]}